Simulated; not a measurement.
{"formula": "CuGeS3", "space_group": "P2_1/m", "property": "lattice thermal conductivity", "of": {"temperature_K": 300}, "method": {"name": "the phonons' Boltzmann equation with three-phonon, four-phonon and isotope scattering but none by electrons, and wave-like tunnelling between branches, on forces from r²SCAN+rVV10", "program": "The DFT code, phono3py 4.13 and FourPhonon 1.3, with our own scripts for the force constants", "known_error": "In our test on six metals, against the lattice's part in published calculations that have the electrons' scattering, three came within 15% and three were about 2 to 4 times too high, and four carbides and nitrides that we checked for their high values were 4 to 9 times too high."}, "notes": ["The crystal is taken as perfectly ordered, and any mixing of its elements on one kind of site, as in a solid solution, would usually lower the conductivity, and greatly if their masses differ widely.", "The conductivity is a mean over directions, for the perfect lattice as it is at 0 K, whether or not that survives to this temperature.", "The force constants were fitted to the forces in 142 randomly displaced supercells, without the long-range forces of Born charges, which need a gap.", "Across weak bonds the value is the least sure: in three layered crystals, other random supercells moved it by 11 to 24%, and the ratio of the best direction to the worst by up to 37%.", "The strongest bonds set the cubic forces' share, which says little of a loosely held atom.", "The carriers' medians are weighted by the heat that each mode carries, and that of the free path needn't be the product of the other two. These medians follow whichever modes still carry the heat, so more scattering can raise them.", "The carriers' speed along a direction is only its part that way, and the figures that name no direction are of the mean.", "Branches are counted from the lowest at each wavevector.", "The phonons' mesh has 1,071 wavevectors, and a listed mode's share of the heat is that of all its equivalent wavevectors together. The modes nearest Γ also stand for the longer waves that the mesh misses, so their shares, and those of the lowest frequencies, depend on the mesh.", "Tunnelling between branches is in the conductivity, and is left out of the shares of the heat and of the medians.", "An element's sites are numbered in the order in which the structure lists them.", "The heat capacity and the diffusivity too are the vibrations' alone.", "The supercells' electrons are smeared by 0.2 eV, which weakens any anomaly that comes from the Fermi surface.", "Wavevectors q are in the reciprocal axes of the conventional cell."], "caution": "The crystal's structure or ground state is in some doubt; see the notes after the results.", "structure": {"cell": {"a": 6.501, "b": 3.422, "c": 9.351, "beta": 99.45}, "sites": [["Cu", "2e", 0.1761, 0.25, 0.175], ["Ge", "2e", 0.2982, 0.25, 0.695], ["S", "2e", 0.06, 0.25, 0.843], ["S", "2e", 0.6001, 0.25, 0.8462], ["S", "2e", 0.7408, 0.25, 0.4592]], "relaxed_in": "r²SCAN+rVV10", "starting_structure": "a calculated one from the Alexandria database"}, "values": {"conductivity_W_per_m_K": 6.1, "conductivity_by_axis_W_per_m_K": {"a": 4.7, "b": 13, "c": 0.91}, "principal_conductivities_W_per_m_K": [0.8, 4.7, 13], "isotopically_pure_conductivity_W_per_m_K": 6.2, "conductivity_in_100_nm_grains_W_per_m_K": 4.4, "conductivity_by_axis_within_one_100_nm_grain_W_per_m_K": {"a": 3.1, "b": 9.6, "c": 0.54}, "frequency_below_which_heat_is_carried_in_100_nm_grains_cm-1": {"50%": 77, "90%": 145}, "percent_of_heat_by_the_lowest_three_branches_in_100_nm_grains": 35, "lattice_thermal_diffusivity_mm2_per_s": 3.4, "isochoric_heat_capacity_MJ_per_m3_K": 1.81, "heat_carriers": {"median_free_path_nm": 24, "median_speed_km_per_s": 2.5, "median_lifetime_ps": 8.8, "percent_of_heat_capacity_that_carries_half_the_heat": 2.6}, "heat_carriers_along_the_best_direction": {"median_speed_km_per_s": 2.2, "median_lifetime_ps": 7.6, "percent_of_heat_capacity_that_carries_half_the_heat": 2.8}, "heat_carriers_along_the_worst_direction": {"median_speed_km_per_s": 1.4, "median_lifetime_ps": 25, "percent_of_heat_capacity_that_carries_half_the_heat": 0.13}, "frequency_below_which_heat_is_carried_cm-1": {"50%": 66, "90%": 130}, "percent_of_heat_by_frequency_cm-1": {"0 to 20": 8, "20 to 40": 19, "40 to 60": 18, "60 to 80": 19, "80 to 100": 13, "100 to 120": 9, "120 to 140": 5, "140 to 160": 2, "160 to 180": 1, "180 to 200": 0, "over 200": 5}, "percent_of_heat_by_branch": {"1": 10, "2": 17, "3": 19, "4": 7, "5": 8, "6": 9, "7 to 30": 29}, "modes_that_carry_the_most_heat": [{"branch": 3, "at": "q = (0, 1/17, 1/7)", "equivalent_wavevectors": 4, "frequency_cm-1": 38, "speed_km_per_s": 5.5, "lifetime_ps": 39, "percent_of_heat": 2.5}, {"branch": 3, "at": "q = (0, 1/17, 0)", "equivalent_wavevectors": 2, "frequency_cm-1": 36, "speed_km_per_s": 5.8, "lifetime_ps": 54, "percent_of_heat": 2.4}, {"branch": 2, "at": "q = (1/9, 1/17, 0)", "equivalent_wavevectors": 4, "frequency_cm-1": 30, "speed_km_per_s": 3.6, "lifetime_ps": 68, "percent_of_heat": 1.9}, {"branch": 3, "at": "q = (1/9, 0, 0)", "equivalent_wavevectors": 2, "frequency_cm-1": 31, "speed_km_per_s": 5.0, "lifetime_ps": 51, "percent_of_heat": 1.6}, {"branch": 2, "at": "q = (1/9, 1/17, −1/7)", "equivalent_wavevectors": 4, "frequency_cm-1": 31, "speed_km_per_s": 3.5, "lifetime_ps": 58, "percent_of_heat": 1.4}, {"branch": 2, "at": "q = (1/9, 0, 0)", "equivalent_wavevectors": 2, "frequency_cm-1": 16, "speed_km_per_s": 2.7, "lifetime_ps": 120, "percent_of_heat": 1.2}, {"branch": 2, "at": "q = (0, 1/17, 0)", "equivalent_wavevectors": 2, "frequency_cm-1": 16, "speed_km_per_s": 2.7, "lifetime_ps": 110, "percent_of_heat": 1.1}, {"branch": 3, "at": "q = (1/9, 0, −1/7)", "equivalent_wavevectors": 2, "frequency_cm-1": 32, "speed_km_per_s": 4.6, "lifetime_ps": 38, "percent_of_heat": 0.9}], "heat_capacity_weighted_anharmonic_linewidth_percent_of_frequency": 1.7, "cubic_forces_at_classical_thermal_displacements_percent_of_harmonic": 19, "four_phonon_percent_of_heat_carrying_phonons_scattering": 11, "tunnelling_percent_of_conductivity": 2}, "ground_state": {"method": "r²SCAN+rVV10", "program": "dft", "energy_above_hull_meV_per_atom": 99, "magnetic_order": "none"}, "notes_on_the_results": {"notes": ["The direction of the lowest principal value lies along the normal to a and b.", "In r²SCAN+rVV10 the crystal has no gap, or one of under 0.1 eV. Heat that electrons carry, which is most of a good metal's, is left out, and so is their scattering of phonons. In our test, InAs, InSb and black phosphorus, whose calculated gaps are under 0.1 eV, came within 13% of their measured conductivities. Cu, TiC and θ-TaN came within 15% of the lattice's part in published calculations that have that scattering, but W was 4 times as high. Al was about 2 to 3.5 times as high as published even without it. TiN, HfN, TaC and NbC, which were checked for their high values, were 4 to 9 times as high as published lattice parts.", "The conductivity would be 16% higher without four-phonon scattering, and 9% lower in the relaxation-time approximation.", "Our own correction for the longest sound waves, which phono3py's mesh samples poorly, gives 8% of the conductivity.", "The grains' walls are taken to scatter every phonon. The conductivity in grains includes 0.13 W/(m K) of tunnelling, which was calculated again with the walls' scattering added to the modes' widths. The values by axis within one grain include tunnelling.", "By the fitted force constants, the lowest optical mode at Γ is 42 cm⁻¹, moving the atoms mostly along b, with 41% of its kinetic energy on S (15% on S2 and 15% on S1), 32% on Cu and 27% on Ge; and the lowest mode of the waves that double the cell, at q = (0, 0, 1/2), is 25 cm⁻¹, moving the atoms mostly along b, with 42% of its kinetic energy on S (16% on S2 and 16% on S1), 32% on Cu and 26% on Ge. Under 40 cm⁻¹ the fit can be off by tens of cm⁻¹, and can hide a weak instability. A mode can be low because its atoms are heavy, so these shares needn't show which atom is held most loosely.", "A separate calculation of its harmonic spectrum, by frozen waves, found no imaginary mode at its own wavevectors.", "The remaining notes are on the crystal's structure and ground state.", "The crystal's relaxation moved far from the starting structure."]}, "run_times": {"this_property": ["Drawing of randomly displaced supercells: 1 s on 4 vCPUs (AMD EPYC).", "r²SCAN+rVV10 single point, 146 runs: from 10 s (30 atoms, 36 k-points) to 46 s (50 atoms, 48 k-points) on 16 vCPUs, summing to 49 min.", "phono3py and FourPhonon, phonon Boltzmann transport with three-phonon scattering and randomly sampled four-phonon processes, after a fit of force constants to given forces (10 atoms, 1,071 three-phonon q-points): 7.6 min on 16 vCPUs (AMD EPYC).", "Together these used 15 vCPU-hours."]}}